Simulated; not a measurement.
{"formula": "Sr2CdZnO2S2", "space_group": "P3m1", "property": "effective masses", "method": {"name": "r²SCAN without spin–orbit coupling or phonons, as the bare bands' conductivity masses, averaged over each edge's carriers at 300 K", "program": "The DFT code and BoltzTraP2 26.3.1", "known_error": "In our tests against HSE06 with spin–orbit coupling, r²SCAN's mean masses were 8% off for the electrons of 12 semiconductors and 13% off for the holes of nine, which were mostly too light."}, "notes": ["A carrier's mass is the harmonic mean over directions.", "The distance to the next band is the least at one k-point, among the states within 0.1 eV of the edge.", "The remaining notes are on the crystal's structure and ground state.", "The gap in r²SCAN is typically 20 to 30% too narrow, by our tests."], "structure": {"cell": {"a": 3.968, "c": 11.96}, "sites": [["Sr", "1a", 0, 0, 0], ["Sr", "1b", "1/3", "2/3", 0.478], ["Cd", "1c", "2/3", "1/3", 0.7212], ["Zn", "1c", "2/3", "1/3", 0.2207], ["O", "1c", "2/3", "1/3", 0.0636], ["O", "1c", "2/3", "1/3", 0.5436], ["S", "1a", 0, 0, 0.2904], ["S", "1b", "1/3", "2/3", 0.815]], "relaxed_in": "r²SCAN", "starting_structure": "a calculated one from the Open Quantum Materials Database"}, "values": {"electron_mass_mₑ": 0.29, "electron_masses_by_direction_mₑ": {"in the ab plane": 0.25, "along c": 0.39}, "electron_density_of_states_mass_mₑ": 0.28, "effective_density_of_conduction_states_at_300_K_per_cm3": 3.8e+18, "conduction_bottom_at": "Γ", "distance_to_the_next_conduction_band_eV": 0.64, "hole_mass_mₑ": 1.3, "hole_masses_by_direction_mₑ": {"in the ab plane": 0.93, "along c": 12}, "hole_density_of_states_mass_mₑ": 2.5, "effective_density_of_valence_states_at_300_K_per_cm3": 9.8e+19, "valence_top_at": "Γ", "distance_to_the_next_valence_band_eV": 0.0}, "ground_state": {"method": "r²SCAN", "program": "dft", "energy_above_hull_meV_per_atom": 4, "magnetic_order": "none"}, "notes_on_the_results": {"notes": ["Two bands meet at the valence top, to within 5 meV."]}, "run_times": {"this_property": ["r²SCAN single point with band energies, 4 runs (8 atoms, 72 k-points): from 10 s (bands at 3 k-points) to 26 s (bands at 70 k-points) on 4 vCPUs (Intel Xeon), summing to 80 s.", "r²SCAN single point with band energies, 2 runs (8 atoms, 72 k-points, bands at 320 k-points): 13 to 21 s each on 16 vCPUs (Intel Xeon).", "BoltzTraP2, band interpolation and Boltzmann transport (8 atoms, 6 bands, 165 irreducible k-points): 21 s on 4 vCPUs (AMD EPYC).", "Together these used 16 vCPU-minutes."]}}